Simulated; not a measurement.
{"step": "Mo(NH2)(PF3)3* → Mo(NH)(PF3)3* + H*", "face": "β-Mo₂N(001)", "about": "Part of a network of reactions for the thermal atomic layer deposition of Mo2N on itself. The slab was cut from the crystal at rev-vdW-DF2's lattice (a = 4.244, c = 7.987 Å), and is 10.3 Å thick, with its lowest 67% of atoms held and Mo and N outermost. In rev-vdW-DF2 it had the lowest surface energy of 12 endings with the film's own formula, of 8 low-index faces that aren't polar, each in its smallest cell. In rev-vdW-DF2's tests of this slab with Cl, CO and an adatom, a finer k-mesh than the energies' moved an energy of adsorption by up to 0.03 eV (1.3%), a wider cell (where the site was the same) by 0.01 eV (0.4%), and more held layers by 0.01 eV (0.6%), where the percentages are of those energies' mean size. In rev-vdW-DF2 3.5% of the bulk crystal's phonon modes are imaginary, down to 125i cm⁻¹, so it may distort, though this slab didn't. By that functional's static energies this ending would take up more N wherever the film is stable, so a lone fragment here binds to a face that would probably be partly covered. Vibrations are taken on a rigid slab, so by the reduced mass the stretch of a bond to one of its N, other than H's, can be a quarter or more too low. The film is taken to be this form of the crystal, though it may grow in another, or be amorphous.", "method": "Plane-wave PAW DFT in our DFT code. rev-vdW-DF2 made the structures and vibrations, from starts that learned potentials proposed, and r²SCAN+rVV10, optB88-vdW and RPBE are single points on those structures. optB88-vdW is close kin to rev-vdW-DF2, so their agreement shows little, and RPBE has no dispersion, so it binds large fragments too weakly. A star marks what is adsorbed. Each fragment is alone in its cell on a clean face, where a film that grows is crowded and rough. Energies are electronic, with no zero-point energy unless they say so. The slab is Mo108N54, with its lowest 108 atoms held, in a cell of 1.62 nm² by 27.5 Å, with a dipole correction. Its k-mesh is 2×2 shifted for structures and 2×2 shifted for energies, which are extrapolated from a Gaussian smearing of 0.2 eV. Each energy had a search for lower electronic states. rev-vdW-DF2's also tested for a magnet, and the other methods have spin only where it found one. Wavenumbers are with the slab held still, so by the reduced mass the stretch of a bond to one of its atoms is too low, by up to about half where that atom is much the lighter. Reactants and products are each at their lowest found, and apart, from runs that aren't among those timed here. Atoms count as bonded within 1.22 times the sum of their covalent radii plus 0.1 Å, and hollows of different stacking aren't told apart.", "search": "The learned potential PET-MAD began 18 scans and 40 guesses with the bonds half made, and refined the lowest, which it also tried at 24 other places. Another learned potential climbed from 32 copies of the lowest tops. DFT tried 3 of the lowest paths, and a lower one may exist. Moves between sites and conformers are taken to be faster than the step. One calculator jumped between all these structures, which is the likely cause of any warning on its trajectory's energy.", "known_errors": ["Against 15 barriers of small molecules on Ru, Rh, Ir and NiAl, derived from measurements (three are those of functionals that match molecular beams, one of them RPBE), the mean absolute error was 0.41 eV (46% of the mean size) in rev-vdW-DF2, 0.50 (55%) in r²SCAN+rVV10, 0.35 (39%) in optB88-vdW and 0.16 (18%) in RPBE. On average rev-vdW-DF2 put the 7 from the gas 0.56 eV (77%) too low, the 5 splittings on the surface 0.29 eV (31%) too low and the 3 recombinations 0.28 eV (22%) too high. In rev-vdW-DF2, 29 differences between them of over 0.2 eV (0.87 on average) were 58% off, and 86% had the right sign. So rev-vdW-DF2 missed our pass mark (0.2 eV and 25%, with differences under 50% off and 85% right in sign). RPBE met it. Trends between faces are barely tested. No measured case had a halogen, a precursor or a large ligand, or was on Mo or a silicide.", "In all 26 whole reactions that were checked against tabulated enthalpies (of metal halides, carbonyls and RuO₄), all four methods put the way from the gaseous precursor to the film too far uphill, by a mean 1.6 to 1.9 eV a molecule (47% to 57% of the mean size). Their spread doesn't show this error, and how it's shared among the steps is unknown.", "A random 162 steps were searched again on PET-MAD alone, about three times as hard and from another seed. In rev-vdW-DF2 its top was over 0.1 eV lower (about 14% of a typical barrier) in 24, and that much higher in 11. Only 10 of the lower ones were converged saddles that lead to the products, and those were at most 0.5 eV lower.", "As a test of the program alone, VASP made r²SCAN+rVV10 single points on the same structures for 1099 steps of smaller fragments without spin. Its barriers differed from our DFT code's by a mean 0.004 eV (0.6% of their mean size), and by at most 0.03."], "outcome": "The top is a saddle that was converged on DFT's forces, with a negative curvature along its mode. DFT relaxations from its two sides gave the structures before and after it. Those could stop at 0.05 eV/Å, so either may be a shelf and no true minimum.", "top_above_the_reactants_eV": {"rev-vdW-DF2": 1.53, "r²SCAN+rVV10": 1.55, "optB88-vdW": 1.59, "RPBE": 1.47, "range": "0.12 eV, 8% of their mean size (0.06 eV without RPBE)"}, "reaction_energy_eV": {"rev-vdW-DF2": 0.35, "r²SCAN+rVV10": 0.36, "optB88-vdW": 0.39, "RPBE": 0.4, "range": "0.05 eV, 13% of their mean size (0.04 eV without RPBE)", "signs": "agree"}, "rates": {"about": "By transition-state theory, at kT/h over the highest in free energy of the top and the two sides, with no tunnelling, diffusion or count of equivalent paths. Where two fragments meet, a constant is per site, and is to be multiplied by both coverages. The adsorbate's atoms vibrate harmonically on a rigid slab, with imaginary modes and those under 50 cm⁻¹ raised to that, which understates the entropy of what is loosely bound.", "°C": [200, 300, 400], "forward": {"rev-vdW-DF2_zero_point_change_to_the_top_eV": -0.19, "rev-vdW-DF2_prefactor_over_the_top_at_300_°C_per_s": "7.7e+12", "log10_rate_constant_per_s": {"rev-vdW-DF2": [-1.4, 1.1, 2.9], "r²SCAN+rVV10": [-1.7, 0.9, 2.8], "optB88-vdW": [-2.0, 0.6, 2.5], "RPBE": [-0.7, 1.7, 3.4], "range": [1.3, 1.1, 0.9], "range_without_RPBE": [0.6, 0.5, 0.4]}}, "backward": {"rev-vdW-DF2_zero_point_change_to_the_top_eV": -0.01, "rev-vdW-DF2_prefactor_over_the_top_at_300_°C_per_s": "8.5e+12", "log10_rate_constant_per_s": {"rev-vdW-DF2": [0.3, 2.6, 4.1], "r²SCAN+rVV10": [0.3, 2.5, 4.1], "optB88-vdW": [0.2, 2.5, 4.1], "RPBE": [1.6, 3.6, 5.0], "range": [1.4, 1.1, 0.9], "range_without_RPBE": [0.1, 0.1, 0.0]}}}, "in_rev-vdW-DF2": {"apart": {"Mo(NH2)(PF3)3*": "Mo to 4 Mo; F to 1 Mo (×2); P to 1 Mo; N to 1 Mo", "Mo(NH)(PF3)3*": "Mo to 4 Mo and 1 N; F to 1 Mo (×2); N to 2 Mo", "H*": "H to 4 Mo"}, "along_the_path": {"before": {"eV_against_the_top_on_the_structures_mesh": -1.21, "parting_N14–H15_Å": 1.02, "bonded": "Mo to 4 Mo and 1 N; F to 1 Mo; P to 1 Mo; N to 1 Mo"}, "top": {"eV_against_the_top_on_the_structures_mesh": 0.0, "parting_N14–H15_Å": 1.32, "bonded": "Mo to 4 Mo and 1 N; F to 1 Mo; P to 1 Mo; N to 2 Mo; H to 1 Mo"}, "after": {"eV_against_the_top_on_the_structures_mesh": -0.77, "parting_N14–H15_Å": 2.22, "bonded": "Mo to 4 Mo and 1 N; F to 1 Mo; P to 1 Mo; N to 2 Mo; H to 3 Mo"}}, "at_the_top": {"bonds_to_the_slab_Å": {"Mo1–N(s)": [2.12], "Mo1–Mo(s)": [2.78, 2.89, 3.15, 3.33], "F10–Mo(s)": [2.25], "P11–Mo(s)": [2.96], "N14–Mo(s)": [2.12, 2.32], "H15–Mo(s)": [1.97]}, "own_bonds_Å": {"Mo1–P3": 2.31, "F2–P3": 1.58, "P3–F4": 1.6, "P3–F5": 1.6, "Mo1–P7": 2.31, "F6–P7": 1.59, "P7–F8": 1.59, "P7–F9": 1.6, "Mo1–P11": 2.29, "F10–P11": 1.76, "P11–F12": 1.61, "P11–F13": 1.6, "Mo1–N14": 2.24, "N14–H15": 1.32}, "bader_charge_e": -1.09, "bader_charges_e": {"Mo1": 0.73, "F2": -0.79, "P3": 2.17, "F4": -0.81, "F5": -0.8, "F6": -0.79, "P7": 2.15, "F8": -0.81, "F9": -0.81, "F10": -0.78, "P11": 1.8, "F12": -0.81, "F13": -0.79, "N14": -1.18}, "work_function_eV": {"clean": 4.16, "with_it": 4.92}, "d_band_centre_of_the_bonded_atoms_when_clean_eV": -0.32, "largest_move_of_a_slab_atom_Å": 0.3, "wavenumbers_cm-1": "1079i 21 30 38 46 47 54 64 82 102 114 126 144 183 192 196 208 215 229 276 279 303 319 331 335 355 361 368 373 407 416 479 483 487 504 539 735 739 756 765 776 779 784 798 845 865 1330 3359", "structure_Å": "Mo1 0.00 0.00 1.78; F2 -1.35 -0.86 4.84; P3 -1.65 -0.41 3.35; F4 -2.75 -1.52 3.05; F5 -2.68 0.76 3.69; F6 1.46 0.77 4.79; P7 1.52 0.99 3.22; F8 3.09 0.74 3.10; F9 1.57 2.58 3.26; F10 2.04 -3.08 1.91; P11 0.72 -2.06 2.47; F12 -0.24 -3.32 2.67; F13 1.35 -2.17 3.94; N14 -1.00 1.96 1.37; H15 -2.15 2.30 0.79; H16 -1.25 2.48 2.22; Mo(s) 0.08 2.57 -0.33; Mo(s) 0.17 -1.70 -0.41; N(s) 0.21 0.40 -0.29; Mo(s) -2.05 0.58 -0.17; Mo(s) 2.37 0.49 -0.24; Mo(s) 2.28 -3.71 -0.24"}}, "notes": ["Whatever has over nine atoms other than H is in a wider cell than the rest. Each energy is taken against its own cell's clean slab."], "run_times": ["a search for a fragment's poses with the learned potential PET-MAD (178 atoms): 2,503 s on 16 vCPUs (Intel Xeon).", "a search for a step's saddles with the learned potential PET-MAD (178 atoms): 1,111 s on 16 vCPUs (AMD EPYC).", "rev-vdW-DF2 search for a saddle and its ends in our DFT code, with the learned potential PET-MAD choosing the steps, 2 runs (178 atoms): 1,949 to 3,881 s each on 16 vCPUs (AMD EPYC).", "rev-vdW-DF2 relaxation of a slab in our DFT code (162 atoms): 446 s on 16 vCPUs (Intel Xeon).", "rev-vdW-DF2 single point on a slab in our DFT code, with a search for lower electronic states, 3 runs (162 to 178 atoms): 73 to 1,734 s each on 16 vCPUs (AMD EPYC, Intel Xeon).", "r²SCAN+rVV10 single point on a slab in our DFT code, with a search for lower electronic states, 2 runs (162 to 178 atoms): 229 to 448 s each on 16 vCPUs (AMD EPYC).", "optB88-vdW single point on a slab in our DFT code, with a search for lower electronic states, 2 runs (162 to 178 atoms): 88 to 325 s each on 16 vCPUs (Intel Xeon).", "RPBE single point on a slab in our DFT code, with a search for lower electronic states, 2 runs (162 to 178 atoms): 68 to 139 s each on 16 vCPUs (AMD EPYC).", "searches for saddles and their ends with a learned potential, and not DFT (178 atoms): 26 s on one shared H100.", "rev-vdW-DF2 force constants of an adsorbate by finite differences in our DFT code, 3 runs (178 atoms): 2,946 to 6,618 s each on 16 vCPUs (Intel Xeon)."]}